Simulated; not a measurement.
{"material": "amorphous SiO₂/largely crystalline HfO₂ with an oxide layer of 75% Be and 25% In", "family": "dipole layers between amorphous silica and largely crystalline hafnia", "design": {"dopant": "In", "codopant": "Be", "share": 75}, "added_cations_1e14_per_cm2": {"Be": 5.44, "In": 1.81}, "method": "Learned potentials made this structure. NEP89 quenched the two films, and PET-MAD relaxed them, and then, with every mass set to 25 u, melted the middle of the stack at 5000 K, held it at 3200 K for 4.5 ps, cooled it to 1400 K in 9 ps and then to 100 K, and relaxed it. r²SCAN at 500 eV (PAW, Γ point, dipole correction) then relaxed it for up to 12 steps, towards 0.12 eV/Å. Atoms tagged 0 stayed where the potentials put them, and those tagged 2 moved as one body. The undoped stacks' and crystalline oxides' values were calculated beforehand in the DFT code, with the same PAW files. A threshold shift is the vacuum step of a blank, which is the same stack with a layer of HfO₂, less this stack's.", "check_against_measurements": "This method missed its check: for six elements, differences between mean shifts were 0.32 V off, where 0.25 was allowed and predicting no change gives 0.44. That supports a large change's direction, and not its size. The other quantities are unchecked. No measured shift was compared for Be. No measured shift was compared for In.", "limits": "There is no silicon channel, gate metal or fixed charge, and the layer was put at the interface by hand. The potentials have no explicit long-range electrostatics. PET-MAD's energies favour large dipoles more than r²SCAN's do, so it probably exaggerates differences between layers. The slab's free faces can set its gap. The melt's height is fixed by an assumed volume for each oxide, which the added thickness mostly repeats.", "note": "This is one small glass. Its step scatters from glass to glass by 0.6 to 1.2 V, depending on the layer, so only the mean of many is a prediction. A state's shares are as the DFT code divides it among the atoms, and another division would give other shares.", "zero_of_the_shifts": "The blank only adds HfO₂ to HfO₂, which should shift nothing, yet its vacuum step lies 0.26 ± 0.05 V from that of the stack with no layer, for an unknown cause. So the zero of these shifts is unsure by about that much, and those from the blank were mostly more negative than the measured ones.", "threshold_shift_of_all_cells_V": {"mean": 0.143, "standard_error": 0.076, "cells": 128, "mean_from_the_stack_with_no_layer": 0.407}, "r2SCAN": {"vacuum_step_hafnia_less_silica_eV": -3.287, "slab_gap_eV": 0.614, "highest_filled_state_shares": {"Si": 0.07, "O": 0.93, "Hf": 0.0, "In": 0.0, "Be": 0.0}, "lowest_empty_state_shares": {"Si": 0.0, "O": 0.46, "Hf": 0.53, "In": 0.01, "Be": 0.0}, "threshold_shift_V": 2.127, "largest_force_left_eV_per_angstrom": 0.079, "dopants": {"Be": {"effective_coordination_number": 2.96, "oxygen_bond_angstrom": 1.549, "share_of_its_oxygens_on_Si": 0.56, "share_of_its_oxygens_on_Hf": 0.44}, "In": {"effective_coordination_number": 3.61, "oxygen_bond_angstrom": 2.078, "share_of_its_oxygens_on_Si": 0.5, "share_of_its_oxygens_on_Hf": 0.5}}, "Si_O_Si_bridges": 39, "oxygens_on_one_Si": 18, "O_O_bonds": 0}, "structure_from_the_learned_potentials": {"cell_angstrom": [10.5, 10.5, 28.0], "elements": "Si Si O O Si O Si O Si Si O O O O O O Si O O Si O O Si O O O O O Si O O O O Si O O Si Si O O Si O Si Si O O Si Si O O O O O O Si O O O O O O O Si O O Si O Si Si O O Si O O O O O O Hf O Hf O O O Hf O O O O O O O Hf O O Hf O O O Hf O Hf Hf Hf Hf O Hf O Hf Hf O Hf O O O O O Hf O O Hf Hf O O Hf Hf O O O O O O O O O Hf Hf O O O Hf O Hf Hf O In Be Be Be O Be O O O O In Be O Be O O", "tags": "01010000111000011101111001001111111001100001110001010110001110011110111022211112211121111122122211112122122121122121211221212111121112221121111211111111111111111", "positions_angstrom": [[4.026, 0.804, 6.016], [8.971, 2.111, 12.763], [7.85, 9.579, 5.17], [6.27, 7.7, 9.618], [6.425, 9.243, 5.927], [7.815, 1.216, 8.383], [9.622, 6.257, 5.845], [5.628, 2.714, 8.663], [3.866, 10.268, 13.169], [2.663, 2.738, 10.454], [0.829, 5.44, 11.837], [0.784, 2.546, 5.325], [5.471, 4.987, 5.376], [0.204, 5.222, 5.144], [9.85, 6.064, 7.464], [4.256, 6.918, 7.959], [6.757, 1.859, 9.465], [2.036, 8.338, 7.367], [6.724, 6.075, 7.437], [5.688, 6.621, 8.582], [10.058, 4.678, 9.67], [3.589, 4.014, 10.08], [0.176, 4.197, 11.187], [9.876, 7.841, 5.498], [8.093, 5.905, 5.335], [3.702, 9.184, 14.407], [2.8, 4.302, 5.264], [1.184, 4.244, 7.337], [6.519, 7.636, 11.237], [6.063, 0.722, 10.334], [1.686, 6.17, 8.908], [2.544, 1.988, 9.061], [7.543, 6.505, 14.707], [4.72, 4.002, 8.93], [5.712, 5.215, 9.512], [3.598, 0.368, 7.549], [8.024, 10.09, 8.293], [2.722, 7.409, 8.402], [5.183, 7.364, 12.036], [4.524, 2.376, 5.86], [1.084, 0.961, 5.628], [5.212, 10.276, 5.543], [9.383, 9.387, 5.739], [8.56, 9.833, 11.35], [9.43, 3.537, 12.022], [3.348, 2.108, 11.758], [1.238, 4.073, 5.726], [2.177, 0.593, 8.338], [4.113, 4.438, 7.517], [4.968, 2.98, 13.592], [6.049, 7.687, 5.529], [1.732, 10.155, 9.634], [2.629, 0.649, 5.147], [8.572, 9.6, 9.753], [6.152, 5.932, 15.263], [6.734, 9.429, 7.529], [9.28, 9.691, 7.345], [1.032, 0.646, 7.216], [7.505, 2.96, 10.37], [1.144, 2.979, 10.889], [3.192, 9.838, 11.796], [10.432, 10.447, 5.046], [4.257, 4.004, 5.959], [4.9, 5.902, 14.272], [7.721, 6.558, 11.452], [2.299, 9.055, 10.7], [8.521, 0.922, 11.734], [0.467, 5.274, 8.357], [3.444, 2.574, 13.314], [7.033, 9.172, 11.682], [3.178, 8.013, 9.874], [6.55, 6.152, 5.842], [5.501, 9.875, 22.142], [7.967, 8.456, 20.799], [2.951, 9.999, 22.255], [8.859, 8.462, 17.839], [7.756, 2.5, 13.741], [0.219, 1.418, 20.167], [0.294, 8.325, 18.103], [10.474, 10.027, 22.298], [9.803, 1.452, 21.945], [9.588, 2.939, 17.786], [0.215, 8.294, 20.262], [5.737, 6.614, 16.691], [9.57, 4.79, 21.812], [9.5, 5.859, 16.867], [9.676, 0.48, 16.892], [7.306, 3.567, 18.281], [7.238, 1.584, 16.635], [10.497, 4.876, 20.04], [3.062, 6.656, 22.183], [7.991, 4.604, 20.628], [5.448, 1.488, 18.055], [0.566, 3.115, 22.092], [8.436, 6.482, 22.273], [6.722, 10.06, 20.572], [3.082, 8.516, 16.689], [4.019, 6.228, 18.31], [5.468, 5.026, 20.184], [2.107, 7.76, 14.926], [5.53, 1.4, 20.336], [4.727, 8.154, 17.797], [4.206, 8.339, 21.693], [1.896, 3.111, 20.566], [6.251, 2.577, 14.956], [2.719, 8.366, 20.279], [1.607, 10.062, 20.649], [1.717, 3.19, 18.423], [4.258, 1.152, 21.946], [0.569, 1.499, 17.949], [2.783, 6.556, 13.263], [9.628, 8.131, 21.85], [0.376, 6.542, 22.154], [4.122, 10.499, 18.012], [2.796, 4.904, 20.338], [6.325, 4.377, 15.865], [5.783, 1.843, 22.954], [5.701, 4.978, 18.089], [1.253, 6.607, 18.544], [8.653, 3.062, 22.654], [6.932, 6.431, 20.755], [8.976, 4.849, 18.48], [8.041, 0.972, 21.224], [2.353, 5.796, 15.691], [4.325, 5.04, 21.847], [10.438, 0.033, 14.977], [4.831, 1.46, 16.018], [0.528, 8.27, 16.167], [5.395, 8.395, 19.865], [3.482, 3.116, 22.016], [7.026, 0.167, 18.69], [7.377, 6.162, 18.764], [2.541, 3.762, 13.847], [5.554, 6.868, 22.13], [2.736, 1.248, 20.424], [1.689, 6.566, 20.585], [7.822, 9.896, 16.924], [6.006, 9.174, 16.647], [6.014, 4.395, 22.634], [4.597, 3.308, 18.052], [3.421, 0.048, 16.054], [8.782, 9.262, 15.148], [9.298, 7.213, 15.319], [6.843, 2.909, 21.714], [10.117, 1.503, 13.744], [7.786, 4.866, 10.448], [1.612, 6.644, 12.153], [8.127, 2.519, 17.498], [2.819, 5.183, 14.298], [3.143, 1.054, 13.988], [6.044, 0.003, 11.632], [1.166, 10.084, 18.625], [1.589, 0.852, 16.237], [9.562, 9.14, 12.323], [1.297, 8.101, 11.599], [2.408, 5.054, 17.638], [0.32, 8.494, 12.824], [1.175, 9.397, 13.95], [4.387, 6.674, 13.069], [0.198, 7.136, 13.917], [5.382, 0.189, 12.97]]}, "structure_after_r2SCAN": {"cell_angstrom": [10.5, 10.5, 28.0], "elements": "Si Si O O Si O Si O Si Si O O O O O O Si O O Si O O Si O O O O O Si O O O O Si O O Si Si O O Si O Si Si O O Si Si O O O O O O Si O O O O O O O Si O O Si O Si Si O O Si O O O O O O Hf O Hf O O O Hf O O O O O O O Hf O O Hf O O O Hf O Hf Hf Hf Hf O Hf O Hf Hf O Hf O O O O O Hf O O Hf Hf O O Hf Hf O O O O O O O O O Hf Hf O O O Hf O Hf Hf O In Be Be Be O Be O O O O In Be O Be O O", "tags": "01010000111000011101111001001111111001100001110001010110001110011110111022211112211121111122122211112122122121122121211221212111121112221121111211111111111111111", "positions_angstrom": [[4.026, 0.804, 6.016], [8.956, 2.182, 12.726], [7.85, 9.579, 5.17], [6.28, 7.726, 9.584], [6.425, 9.243, 5.927], [7.815, 1.216, 8.383], [9.622, 6.257, 5.845], [5.628, 2.714, 8.663], [3.912, 10.405, 13.129], [2.653, 2.794, 10.425], [0.804, 5.521, 11.887], [0.784, 2.546, 5.325], [5.471, 4.987, 5.376], [0.204, 5.222, 5.144], [9.85, 6.064, 7.464], [4.234, 6.93, 7.966], [6.78, 1.89, 9.459], [2.01, 8.4, 7.431], [6.724, 6.075, 7.437], [5.672, 6.643, 8.561], [10.035, 4.746, 9.684], [3.61, 4.044, 10.073], [0.165, 4.286, 11.19], [9.876, 7.841, 5.498], [8.093, 5.905, 5.335], [3.756, 9.338, 14.386], [2.8, 4.302, 5.264], [1.184, 4.244, 7.337], [6.506, 7.676, 11.203], [6.083, 0.772, 10.349], [1.691, 6.159, 8.922], [2.533, 2.0, 9.065], [7.683, 6.731, 14.724], [4.736, 4.013, 8.919], [5.716, 5.238, 9.497], [3.598, 0.368, 7.549], [8.024, 10.09, 8.293], [2.696, 7.435, 8.409], [5.143, 7.444, 11.967], [4.524, 2.376, 5.86], [1.084, 0.961, 5.628], [5.212, 10.276, 5.543], [9.383, 9.387, 5.739], [8.563, 9.86, 11.348], [9.433, 3.603, 12.022], [3.307, 2.205, 11.777], [1.238, 4.073, 5.726], [2.177, 0.593, 8.338], [4.113, 4.438, 7.517], [4.914, 3.221, 13.6], [6.049, 7.687, 5.529], [1.736, 10.204, 9.668], [2.629, 0.649, 5.147], [8.571, 9.612, 9.759], [6.266, 6.21, 15.266], [6.734, 9.429, 7.529], [9.28, 9.691, 7.345], [1.032, 0.646, 7.216], [7.548, 3.01, 10.331], [1.148, 3.094, 10.86], [3.255, 9.915, 11.774], [10.432, 10.447, 5.046], [4.257, 4.004, 5.959], [5.019, 6.24, 14.311], [7.686, 6.579, 11.44], [2.342, 9.108, 10.692], [8.529, 0.954, 11.74], [0.467, 5.274, 8.357], [3.413, 2.724, 13.307], [7.032, 9.209, 11.687], [3.179, 8.021, 9.895], [6.55, 6.152, 5.842], [5.592, 10.179, 22.125], [8.058, 8.76, 20.782], [3.042, 10.302, 22.238], [8.927, 8.794, 17.828], [7.722, 2.588, 13.684], [0.303, 1.723, 20.154], [0.354, 8.6, 18.087], [10.565, 10.33, 22.281], [9.894, 1.756, 21.928], [9.667, 3.231, 17.758], [0.301, 8.568, 20.25], [5.897, 6.904, 16.706], [9.661, 5.093, 21.795], [9.633, 6.199, 16.938], [9.744, 0.787, 16.871], [7.396, 3.855, 18.282], [7.297, 1.887, 16.611], [10.593, 5.183, 20.031], [3.153, 6.96, 22.166], [8.082, 4.908, 20.611], [5.516, 1.756, 18.022], [0.657, 3.419, 22.075], [8.526, 6.785, 22.256], [6.813, 10.364, 20.555], [3.188, 8.735, 16.676], [4.117, 6.5, 18.274], [5.556, 5.321, 20.17], [2.195, 7.956, 14.898], [5.621, 1.703, 20.319], [4.826, 8.421, 17.779], [4.297, 8.642, 21.676], [1.987, 3.415, 20.549], [6.265, 2.845, 14.914], [2.81, 8.669, 20.262], [1.698, 10.365, 20.632], [1.797, 3.462, 18.422], [4.349, 1.456, 21.929], [0.65, 1.774, 17.91], [2.79, 6.619, 13.26], [9.719, 8.435, 21.833], [0.466, 6.845, 22.137], [4.19, 10.76, 18.0], [2.887, 5.207, 20.321], [6.412, 4.639, 15.845], [5.874, 2.146, 22.937], [5.808, 5.25, 18.07], [1.377, 6.912, 18.532], [8.744, 3.365, 22.637], [7.023, 6.734, 20.738], [9.081, 5.122, 18.487], [8.132, 1.275, 21.207], [2.31, 5.972, 15.669], [4.416, 5.343, 21.83], [10.568, 0.224, 14.985], [4.885, 1.727, 16.009], [0.639, 8.599, 16.153], [5.483, 8.69, 19.859], [3.573, 3.42, 22.0], [7.095, 0.449, 18.669], [7.479, 6.451, 18.765], [2.436, 3.842, 13.878], [5.645, 7.172, 22.113], [2.827, 1.551, 20.408], [1.78, 6.869, 20.568], [7.895, 10.205, 16.873], [6.069, 9.486, 16.613], [6.105, 4.698, 22.617], [4.686, 3.589, 18.042], [3.523, 0.26, 16.02], [8.874, 9.511, 15.152], [9.391, 7.477, 15.331], [6.934, 3.213, 21.697], [10.113, 1.623, 13.731], [7.792, 4.936, 10.335], [1.627, 6.725, 12.131], [8.199, 2.83, 17.452], [2.549, 5.298, 14.258], [3.201, 1.189, 13.988], [6.084, 0.063, 11.64], [1.217, 10.363, 18.626], [1.694, 1.083, 16.24], [9.564, 9.165, 12.322], [1.34, 8.19, 11.631], [2.498, 5.322, 17.627], [0.371, 8.635, 12.818], [1.247, 9.582, 13.896], [4.401, 6.779, 13.054], [0.291, 7.314, 13.968], [5.426, 0.334, 12.97]]}, "run_times": ["melt and quench of 2 cells with the learned potential PET-MAD, 64 runs (161 atoms): 4,097 to 6,039 s each on 4 vCPUs (AMD EPYC).", "r²SCAN relaxation, 128 runs (161 atoms): 120 to 942 s each on 16 vCPUs (AMD EPYC, Intel Xeon).", "HSE06 single point, 4 runs (161 atoms): 430 to 622 s each on 16 vCPUs (AMD EPYC)."]}